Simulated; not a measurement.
{"formula": "CaSbF5", "space_group": "P2_1/c", "property": "Bader charges", "method": {"name": "r²SCAN, with Bader's analysis of the density", "program": "our DFT code", "known_error": "In our tests on over 100 crystals, our DFT code's and VASP's mean charges of an element differed by 0.01 e in the median, and by about 0.3 e at most, in perchlorates, where our DFT code's match a calculation with all the electrons."}, "notes": ["A Bader charge is not an oxidation state: in a salt it's usually smaller, and in an alloy it also counts how the atoms share the space.", "Our own script averages the atoms' charges, and gives any maximum of the density on a bond between two like atoms of a non-metal or metalloid to those atoms.", "The values leave out spin–orbit coupling.", "The remaining notes are on the crystal's structure and ground state.", "The gap of a halide in r²SCAN is typically 25 to 35% too narrow, by our tests."], "caution": "The crystal's structure or ground state is in some doubt; see the notes after the results.", "structure": {"cell": {"a": 5.989, "b": 10.875, "c": 8.046, "beta": 129.18}, "sites": [["Ca", "4e", -0.0061, 0.0123, 0.2477], ["Sb", "4e", 0.4365, 0.748, 0.6577], ["F", "4e", 0.1459, 0.5989, 0.0607], ["F", "4e", 0.1655, 0.5922, 0.5933], ["F", "4e", 0.1413, 0.7335, 0.3415], ["F", "4e", 0.3889, 0.1156, 0.918], ["F", "4e", 0.4071, 0.1232, 0.4379]], "relaxed_in": "r²SCAN", "starting_structure": "a calculated one from the Alexandria database"}, "values": {"mean_charges_e": {"Ca": 1.72, "Sb": 2.25, "F": -0.79}, "mean_basin_volumes_Å3": {"Ca": 11.9, "Sb": 17.9, "F": 14.4}}, "ground_state": {"method": "r²SCAN", "program": "our DFT code", "energy_above_hull_meV_per_atom": 14, "magnetic_order": "none"}, "notes_on_the_results": {"notes": ["The remaining notes are on the crystal's structure and ground state.", "The crystal's relaxation moved far from the starting structure.", "Started from a learned potential's guess instead, DFT relaxes the crystal into another form, with space group Cmcm and 13.82 Å³ per atom, which is 3 meV per atom lower."]}, "run_times": {"this_property": ["Our DFT code, r²SCAN single point with Bader charges (28 atoms, 96 k-points): 18 s on 16 vCPUs (AMD EPYC)."]}}